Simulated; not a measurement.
{"material": "Pt(111) on MgGa₂O₄(001) (spinel structure)", "family": "metal films on oxides and halides", "design": {"metal": "Pt(111)", "substrate": "MgGa2O4(001)"}, "interface": "Pt(111) on MgGa₂O₄(001) (spinel structure)", "metal_structure": "fcc", "model": "A clean film on a clean face, at 0 K. It is strained to a common cell with at least six of its atoms to a layer, and never to a smaller one or a multiple of that, even where the two lattices match, so it usually meets the face at many different sites. The work of adhesion is the work to part them, or twice the metal's surface energy if that is less. The contact angle follows from it by the Young–Dupré equation.", "method": "r²SCAN+rVV10 with PAW at 450 eV, in the DFT code. The learned potential PET-MAD searched for the face's reconstruction and the film's placing, and DFT relaxed the lowest that it found, with the ceramic's lower half held and the film's outer layers rigid. There is no dipole correction. Each material's crystal and surface energy, and an insulator's band edges, were calculated once beforehand, and aren't among this design's timed runs.", "check_against_measurements": {"summary": "The work of adhesion was compared with published wetting, mostly read at second hand (Harding 1970, Ogino 1973, Li 1992, Gladkikh 2015, and others). Nearly all is of liquid drops, whose works were divided by 0.78, the median ratio of the liquids' measured tensions to the calculated surface energies. On 46 pairs, changes were 0.73 J/m² off, against 0.84 for predicting none, but changes of substrate alone were no better than predicting none, and Fe, Co and Ni on silica came out about 1 J/m² too low. So the least change is supported only for a change of metal. A single contact angle, fitted to all pairs, does better, at 0.60. Pairs that reacted in the laboratory were left out, though some are allowed here, such as Ti on MgO. The angle was not scored, and the height and the barrier are unchecked. Three pairs that were found later, on Y₂O₃ and BaTiO₃, were missed by 0.4 to 0.6 J/m², and leave those figures nearly as they are. Only 16 of the listed crystals were compared, so the rest are unchecked, as are films of Sb, Bi and compounds.", "properties": {"work of adhesion": {"bar": "missed, with an error in a change of 0.73 J/m² where at most 0.45 was allowed, and 73% of signs right where 80% were needed", "least_change_taken_as_resolved": "0.8 J/m²"}}, "failed": {"a work of adhesion's change between two substrates": "an error in a change of 0.68 J/m², against a bar of 0.45 and 0.60 for predicting no change"}}, "warnings": ["This face is polar, so half of its outermost plane was moved to the slab's other side. A real one may be compensated otherwise."], "work_of_adhesion_J_per_m2": 1.04, "work_to_part_J_per_m2": 1.04, "work_to_part_before_sides_relax_J_per_m2": 1.33, "work_to_part_by_PET_MAD_J_per_m2": 0.63, "given_back_as_sides_relax_J_per_m2": {"film": 0.06, "ceramic": 0.24}, "contact_angle_degrees": 120, "metal_surface_energy_J_per_m2": 2.1, "ceramic_surface_energy_mean_of_both_faces_J_per_m2": 1.37, "first_layer_above_highest_ceramic_atom_angstrom": 2.29, "first_layer_to_nearest_ceramic_atom": {"Pt–Mg": {"least_angstrom": 2.91, "mean_angstrom": 3.6, "film_atoms": 21, "film_atoms_near_the_least": 8, "near_means_within_angstrom": 0.35}, "Pt–O": {"least_angstrom": 2.22, "mean_angstrom": 2.82, "film_atoms": 21, "film_atoms_near_the_least": 4, "near_means_within_angstrom": 0.35}, "Pt–Ga": {"least_angstrom": 2.57, "mean_angstrom": 3.19, "film_atoms": 21, "film_atoms_near_the_least": 7, "near_means_within_angstrom": 0.35}}, "in_the_top_angstrom_of_a_cell_of_the_bare_face": "8 O, 3 Mg and 4 Ga", "area_angstrom2": 138.4, "film_principal_strains": [0.0363, -0.0467], "angle_as_laid_between_film_shortest_in_plane_bond_and_face_shortest_repeat_degrees": 0.0, "k_mesh": [3, 2, 1], "electron_barrier_with_HSE06_edges_eV": 2.44, "ceramic_HSE06_gap_on_its_mesh_eV": 5.2, "barrier_range_over_the_middle_atoms_eV": 0.53, "barrier_definition": "The bulk's HSE06 conduction edge, lined up on the electrostatic potential at the slab's middle atoms, less the slab's r²SCAN+rVV10 Fermi level. The range is the span of those atoms' line-ups. That span is between single sites of a thin, relaxed slab, and isn't the mean's error. In 173 test designs the innermost atoms alone moved the mean by at most about 0.25 eV.", "bulk_HSE06_and_r2SCAN_edges_seconds_on_16_CPUs": 27, "structure_relaxed_by_PET_MAD": {"cell_angstrom": [[5.883, 5.883, 0.0], [-11.766, 11.766, 0.0], [0.0, 0.0, 26.916]], "elements": ["Mg", "Mg", "O", "O", "O", "O", "O", "O", "O", "O", "Ga", "Ga", "Ga", "Ga", "Ga", "Ga", "Ga", "Ga", "O", "O", "O", "O", "O", "O", "O", "O", "Mg", "Mg", "Mg", "Mg", "O", "O", "O", "O", "O", "O", "O", "O", "Ga", "Ga", "Ga", "Ga", "Ga", "Ga", "Ga", "Ga", "O", "O", "O", "O", "O", "O", "O", "O", "Mg", "Mg", "Mg", "Mg", "O", "O", "O", "O", "O", "O", "O", "O", "Ga", "Ga", "Ga", "Ga", "Ga", "Ga", "Ga", "Ga", "O", "O", "O", "O", "O", "O", "O", "O", "Mg", "Mg", "Mg", "Mg", "O", "O", "O", "O", "O", "O", "O", "O", "Ga", "Ga", "Ga", "Ga", "Ga", "Ga", "Ga", "Ga", "O", "O", "O", "O", "O", "O", "O", "O", "Mg", "Mg", "Pt", "Pt", "Pt", "Pt", "Pt", "Pt", "Pt", "Pt", "Pt", "Pt", "Pt", "Pt", "Pt", "Pt", "Pt", "Pt", "Pt", "Pt", "Pt", "Pt", "Pt", "Pt", "Pt", "Pt", "Pt", "Pt", "Pt", "Pt", "Pt", "Pt", "Pt", "Pt", "Pt", "Pt", "Pt", "Pt", "Pt", "Pt", "Pt", "Pt", "Pt", "Pt", "Pt", "Pt", "Pt", "Pt", "Pt", "Pt", "Pt", "Pt", "Pt", "Pt", "Pt", "Pt", "Pt", "Pt", "Pt", "Pt", "Pt", "Pt", "Pt", "Pt", "Pt", "Pt", "Pt", "Pt", "Pt", "Pt", "Pt", "Pt", "Pt", "Pt", "Pt", "Pt", "Pt", "Pt", "Pt", "Pt", "Pt", "Pt", "Pt", "Pt", "Pt", "Pt"], "positions_angstrom": [[-1.439, 1.466, 5.757], [-7.322, 7.349, 5.757], [0.004, 5.614, 5.52], [-5.879, 11.498, 5.52], [-0.006, 11.727, 5.5], [-5.889, 17.61, 5.5], [0.004, 2.979, 5.5], [-5.88, 8.862, 5.5], [-0.006, 9.092, 5.522], [-5.889, 14.975, 5.522], [-7.309, 16.177, 5.784], [-1.426, 10.294, 5.784], [-1.409, 4.402, 5.764], [-7.292, 10.286, 5.764], [1.422, 4.412, 5.784], [-4.461, 10.296, 5.784], [1.407, 10.305, 5.764], [-4.476, 16.188, 5.764], [3.06, 5.731, 5.735], [-2.824, 11.614, 5.735], [-3.066, 5.73, 5.709], [-8.949, 11.613, 5.709], [2.822, 3.096, 5.731], [-3.061, 8.98, 5.731], [-2.819, 3.093, 5.712], [-8.702, 8.976, 5.712], [1.44, 1.476, 5.753], [-4.443, 7.359, 5.753], [-0.002, 7.354, 6.497], [-5.885, 13.237, 6.497], [1.621, 4.428, 7.716], [-4.262, 10.312, 7.716], [-4.273, 4.397, 7.688], [-10.156, 10.281, 7.688], [4.261, 4.395, 7.716], [-1.622, 10.278, 7.716], [-1.611, 4.428, 7.688], [-7.494, 10.312, 7.688], [-8.793, 14.712, 7.816], [-2.91, 8.828, 7.816], [2.905, 8.835, 7.774], [-2.978, 14.718, 7.774], [-2.906, 5.873, 7.773], [-8.789, 11.756, 7.773], [2.908, 5.879, 7.814], [-2.975, 11.763, 7.814], [-1.558, 7.348, 7.798], [-7.441, 13.232, 7.798], [4.197, 7.361, 7.781], [-1.686, 13.244, 7.781], [-4.199, 7.348, 7.779], [-10.082, 13.231, 7.779], [1.556, 7.36, 7.799], [-4.328, 13.243, 7.799], [-0.0, 10.296, 8.787], [-5.883, 16.179, 8.787], [-0.0, 4.412, 8.787], [-5.883, 10.296, 8.787], [-2.928, 8.621, 9.807], [-8.815, 14.516, 9.793], [2.928, 8.716, 9.758], [-2.949, 14.599, 9.734], [-2.927, 5.99, 9.757], [-8.815, 11.873, 9.734], [2.928, 6.086, 9.813], [-2.954, 11.957, 9.789], [-10.31, 13.222, 9.737], [-4.439, 7.349, 9.737], [1.455, 7.38, 9.782], [-4.44, 13.253, 9.768], [-1.453, 7.321, 9.781], [-7.333, 13.208, 9.765], [-1.441, 1.476, 9.743], [-7.344, 7.375, 9.735], [-0.02, 2.803, 9.916], [-5.903, 8.701, 9.904], [-0.005, 8.682, 9.944], [-5.878, 14.571, 9.893], [0.02, 0.13, 9.902], [-5.865, 6.029, 9.905], [0.002, 6.02, 9.953], [-5.898, 11.888, 9.921], [2.981, 5.902, 11.868], [-2.966, 11.809, 11.824], [-2.936, 4.411, 10.972], [-8.813, 10.294, 10.927], [-1.332, 7.458, 11.897], [-7.215, 13.331, 11.798], [-1.318, 1.306, 11.794], [-7.249, 7.264, 11.755], [1.371, 1.572, 11.761], [-4.555, 7.516, 11.784], [1.328, 7.25, 11.895], [-4.552, 13.155, 11.802], [-5.743, 17.643, 11.899], [0.082, 11.83, 11.901], [-0.024, 5.856, 11.921], [-5.977, 11.786, 11.898], [-0.079, 2.879, 11.922], [-6.0, 8.846, 11.884], [0.03, 8.844, 11.905], [-5.795, 14.702, 11.844], [1.547, 4.445, 12.222], [-4.517, 10.378, 12.206], [1.206, 10.313, 11.908], [-4.603, 16.151, 11.922], [-1.556, 10.268, 12.191], [-7.249, 16.071, 12.227], [-1.208, 4.393, 11.934], [-7.171, 10.32, 11.993], [-2.976, 8.808, 11.85], [2.96, 2.9, 11.84], [3.314, 8.996, 14.553], [-0.659, 5.078, 14.527], [-3.279, 5.694, 14.542], [1.397, 7.034, 14.479], [-1.326, 7.66, 14.473], [-4.002, 8.25, 14.55], [-6.685, 8.879, 14.532], [0.725, 9.614, 14.498], [-1.892, 10.286, 14.345], [-4.646, 10.842, 14.352], [-8.303, 10.981, 14.687], [-10.977, 11.662, 14.542], [-0.032, 12.202, 14.478], [-2.732, 12.842, 14.546], [-6.331, 12.925, 14.569], [-9.022, 13.559, 14.583], [0.06, 2.479, 14.513], [-4.362, 14.932, 14.666], [-7.036, 15.589, 14.382], [2.0, 4.388, 14.375], [4.034, 6.42, 14.593], [4.282, 7.942, 16.909], [0.368, 4.021, 16.879], [-2.394, 4.603, 16.897], [2.299, 5.982, 16.821], [-0.433, 6.568, 16.841], [-3.174, 7.156, 16.888], [-5.934, 7.744, 16.882], [1.516, 8.522, 16.87], [-1.229, 9.111, 16.79], [-3.958, 9.702, 16.835], [-6.775, 10.253, 16.864], [-9.809, 10.695, 16.924], [0.731, 11.075, 16.895], [-2.011, 11.633, 16.82], [-4.828, 12.183, 16.698], [-7.834, 12.667, 16.913], [-10.628, 13.234, 16.904], [-2.881, 14.163, 16.872], [-5.929, 14.614, 16.839], [-8.683, 15.225, 16.764], [-6.716, 17.149, 16.896], [-0.448, 1.053, 19.15], [1.513, 3.014, 19.15], [-1.288, 3.574, 19.15], [3.474, 4.975, 19.15], [0.672, 5.535, 19.15], [-2.129, 6.096, 19.15], [-4.93, 6.656, 19.15], [2.634, 7.496, 19.15], [-0.168, 8.057, 19.15], [-2.969, 8.617, 19.15], [-5.771, 9.177, 19.15], [-8.572, 9.738, 19.15], [1.793, 10.018, 19.15], [-1.008, 10.578, 19.15], [-3.81, 11.138, 19.15], [-6.611, 11.699, 19.15], [-9.413, 12.259, 19.15], [-1.849, 13.099, 19.15], [-4.65, 13.66, 19.15], [-7.452, 14.22, 19.15], [-5.491, 16.181, 19.15], [3.007, 8.99, 21.416], [-0.915, 5.068, 21.416], [-3.716, 5.629, 21.416], [1.046, 7.029, 21.416], [-1.756, 7.59, 21.416], [-4.557, 8.15, 21.416], [-7.358, 8.71, 21.416], [0.206, 9.551, 21.416], [-2.596, 10.111, 21.416], [-5.397, 10.671, 21.416], [-8.199, 11.232, 21.416], [-11.0, 11.792, 21.416], [-0.635, 12.072, 21.416], [-3.436, 12.632, 21.416], [-6.238, 13.193, 21.416], [-9.039, 13.753, 21.416], [-0.075, 2.547, 21.416], [-4.277, 15.154, 21.416], [-7.078, 15.714, 21.416], [1.886, 4.508, 21.416], [3.848, 6.469, 21.416]]}, "structure_relaxed_by_DFT": {"cell_angstrom": [[5.883, 5.883, 0.0], [-11.766, 11.766, 0.0], [0.0, 0.0, 26.916]], "elements": ["Mg", "Mg", "O", "O", "O", "O", "O", "O", "O", "O", "Ga", "Ga", "Ga", "Ga", "Ga", "Ga", "Ga", "Ga", "O", "O", "O", "O", "O", "O", "O", "O", "Mg", "Mg", "Mg", "Mg", "O", "O", "O", "O", "O", "O", "O", "O", "Ga", "Ga", "Ga", "Ga", "Ga", "Ga", "Ga", "Ga", "O", "O", "O", "O", "O", "O", "O", "O", "Mg", "Mg", "Mg", "Mg", "O", "O", "O", "O", "O", "O", "O", "O", "Ga", "Ga", "Ga", "Ga", "Ga", "Ga", "Ga", "Ga", "O", "O", "O", "O", "O", "O", "O", "O", "Mg", "Mg", "Mg", "Mg", "O", "O", "O", "O", "O", "O", "O", "O", "Ga", "Ga", "Ga", "Ga", "Ga", "Ga", "Ga", "Ga", "O", "O", "O", "O", "O", "O", "O", "O", "Mg", "Mg", "Pt", "Pt", "Pt", "Pt", "Pt", "Pt", "Pt", "Pt", "Pt", "Pt", "Pt", "Pt", "Pt", "Pt", "Pt", "Pt", "Pt", "Pt", "Pt", "Pt", "Pt", "Pt", "Pt", "Pt", "Pt", "Pt", "Pt", "Pt", "Pt", "Pt", "Pt", "Pt", "Pt", "Pt", "Pt", "Pt", "Pt", "Pt", "Pt", "Pt", "Pt", "Pt", "Pt", "Pt", "Pt", "Pt", "Pt", "Pt", "Pt", "Pt", "Pt", "Pt", "Pt", "Pt", "Pt", "Pt", "Pt", "Pt", "Pt", "Pt", "Pt", "Pt", "Pt", "Pt", "Pt", "Pt", "Pt", "Pt", "Pt", "Pt", "Pt", "Pt", "Pt", "Pt", "Pt", "Pt", "Pt", "Pt", "Pt", "Pt", "Pt", "Pt", "Pt", "Pt"], "positions_angstrom": [[-1.439, 1.466, 5.757], [-7.322, 7.349, 5.757], [0.004, 5.614, 5.52], [-5.879, 11.498, 5.52], [-0.006, 11.727, 5.5], [-5.889, 17.61, 5.5], [0.004, 2.979, 5.5], [-5.88, 8.862, 5.5], [-0.006, 9.092, 5.522], [-5.889, 14.975, 5.522], [-7.309, 16.177, 5.784], [-1.426, 10.294, 5.784], [-1.409, 4.402, 5.764], [-7.292, 10.286, 5.764], [1.422, 4.412, 5.784], [-4.461, 10.296, 5.784], [1.407, 10.305, 5.764], [-4.476, 16.188, 5.764], [3.06, 5.731, 5.735], [-2.824, 11.614, 5.735], [-3.066, 5.73, 5.709], [-8.949, 11.613, 5.709], [2.822, 3.096, 5.731], [-3.061, 8.98, 5.731], [-2.819, 3.093, 5.712], [-8.702, 8.976, 5.712], [1.44, 1.476, 5.753], [-4.443, 7.359, 5.753], [-0.002, 7.354, 6.497], [-5.885, 13.237, 6.497], [1.621, 4.428, 7.716], [-4.262, 10.312, 7.716], [-4.273, 4.397, 7.688], [-10.156, 10.281, 7.688], [4.261, 4.395, 7.716], [-1.622, 10.278, 7.716], [-1.611, 4.428, 7.688], [-7.494, 10.312, 7.688], [-8.793, 14.712, 7.816], [-2.91, 8.828, 7.816], [2.905, 8.835, 7.774], [-2.978, 14.718, 7.774], [-2.906, 5.873, 7.773], [-8.789, 11.756, 7.773], [2.908, 5.879, 7.814], [-2.975, 11.763, 7.814], [-1.558, 7.348, 7.798], [-7.441, 13.232, 7.798], [4.197, 7.361, 7.781], [-1.686, 13.244, 7.781], [-4.199, 7.348, 7.779], [-10.082, 13.231, 7.779], [1.556, 7.36, 7.799], [-4.328, 13.243, 7.799], [0.0, 10.296, 8.787], [-5.883, 16.179, 8.787], [0.0, 4.412, 8.787], [-5.883, 10.296, 8.787], [-2.931, 8.624, 9.796], [-8.812, 14.514, 9.786], [2.926, 8.713, 9.751], [-2.949, 14.6, 9.726], [-2.929, 5.988, 9.748], [-8.815, 11.868, 9.729], [2.929, 6.08, 9.802], [-2.955, 11.952, 9.776], [-10.312, 13.221, 9.736], [-4.439, 7.346, 9.737], [1.455, 7.376, 9.779], [-4.439, 13.252, 9.765], [-1.455, 7.322, 9.781], [-7.335, 13.205, 9.764], [-1.439, 1.476, 9.746], [-7.344, 7.372, 9.731], [-0.018, 2.801, 9.905], [-5.904, 8.7, 9.885], [-0.002, 8.679, 9.921], [-5.883, 14.566, 9.873], [0.019, 0.13, 9.887], [-5.866, 6.03, 9.891], [0.004, 6.02, 9.93], [-5.9, 11.886, 9.908], [2.986, 5.878, 11.844], [-2.965, 11.808, 11.806], [-2.939, 4.408, 10.954], [-8.814, 10.291, 10.925], [-1.338, 7.456, 11.855], [-7.212, 13.327, 11.787], [-1.319, 1.299, 11.781], [-7.256, 7.263, 11.734], [1.374, 1.562, 11.744], [-4.559, 7.519, 11.772], [1.325, 7.242, 11.877], [-4.549, 13.158, 11.773], [-5.742, 17.641, 11.895], [0.069, 11.822, 11.899], [-0.03, 5.846, 11.897], [-5.969, 11.784, 11.887], [-0.069, 2.88, 11.93], [-6.001, 8.843, 11.864], [0.024, 8.847, 11.882], [-5.802, 14.704, 11.825], [1.537, 4.43, 12.182], [-4.505, 10.377, 12.17], [1.2, 10.312, 11.868], [-4.612, 16.146, 11.884], [-1.544, 10.268, 12.147], [-7.262, 16.066, 12.189], [-1.209, 4.387, 11.894], [-7.163, 10.32, 11.971], [-2.976, 8.813, 11.838], [2.958, 2.882, 11.837], [3.298, 9.007, 14.524], [-0.662, 5.101, 14.464], [-3.276, 5.714, 14.511], [1.368, 7.056, 14.447], [-1.339, 7.701, 14.448], [-4.002, 8.276, 14.503], [-6.639, 8.924, 14.493], [0.705, 9.648, 14.445], [-1.912, 10.34, 14.332], [-4.623, 10.892, 14.331], [-8.337, 10.957, 14.63], [-11.012, 11.653, 14.515], [-0.035, 12.232, 14.433], [-2.693, 12.92, 14.496], [-6.367, 12.905, 14.551], [-9.051, 13.544, 14.55], [0.032, 2.485, 14.492], [-4.418, 14.907, 14.628], [-7.078, 15.578, 14.378], [1.978, 4.391, 14.362], [4.0, 6.422, 14.543], [4.272, 7.937, 16.85], [0.363, 4.018, 16.811], [-2.372, 4.606, 16.836], [2.298, 5.979, 16.77], [-0.417, 6.568, 16.786], [-3.143, 7.162, 16.823], [-5.903, 7.754, 16.815], [1.521, 8.53, 16.814], [-1.194, 9.126, 16.752], [-3.928, 9.716, 16.782], [-6.788, 10.257, 16.813], [-9.827, 10.688, 16.859], [0.764, 11.085, 16.817], [-1.979, 11.655, 16.748], [-4.827, 12.182, 16.658], [-7.861, 12.652, 16.866], [-10.646, 13.225, 16.84], [-2.895, 14.168, 16.844], [-5.951, 14.602, 16.796], [-8.696, 15.211, 16.716], [-6.724, 17.141, 16.827], [-0.452, 1.055, 19.078], [1.509, 3.016, 19.078], [-1.293, 3.576, 19.078], [3.47, 4.977, 19.078], [0.668, 5.537, 19.078], [-2.133, 6.098, 19.078], [-4.935, 6.658, 19.078], [2.629, 7.498, 19.078], [-0.172, 8.059, 19.078], [-2.974, 8.619, 19.078], [-5.775, 9.179, 19.078], [-8.577, 9.74, 19.078], [1.789, 10.02, 19.078], [-1.013, 10.58, 19.078], [-3.814, 11.14, 19.078], [-6.616, 11.701, 19.078], [-9.417, 12.261, 19.078], [-1.853, 13.101, 19.078], [-4.654, 13.662, 19.078], [-7.456, 14.222, 19.078], [-5.495, 16.183, 19.078], [3.003, 8.992, 21.345], [-0.919, 5.07, 21.345], [-3.721, 5.631, 21.345], [1.042, 7.031, 21.345], [-1.76, 7.592, 21.345], [-4.561, 8.152, 21.345], [-7.363, 8.712, 21.345], [0.201, 9.553, 21.345], [-2.6, 10.113, 21.345], [-5.402, 10.673, 21.345], [-8.203, 11.234, 21.345], [-11.005, 11.794, 21.345], [-0.639, 12.074, 21.345], [-3.441, 12.634, 21.345], [-6.242, 13.195, 21.345], [-9.044, 13.755, 21.345], [-0.079, 2.549, 21.345], [-4.281, 15.156, 21.345], [-7.082, 15.716, 21.345], [1.882, 4.51, 21.345], [3.843, 6.471, 21.345]]}, "run_times": ["search of a film's placings with PET-MAD (196 atoms): 187 s on 16 vCPUs (AMD EPYC).", "r²SCAN+rVV10 relaxation of a slab, 5 runs (84 to 196 atoms): 71 to 1,259 s each on 16 vCPUs (AMD EPYC, Intel Xeon).", "r²SCAN+rVV10 levels of a slab (196 atoms): 273 s on 16 vCPUs (Intel Xeon)."]}